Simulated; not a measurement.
{"material": "amorphous Ti₀.₉Ta₀.₁O₁.₇₆N₀.₂ on 4H-SiC", "family": "amorphous insulators on GaN and silicon carbide", "design": {"channel": "4H-SiC", "host": "Ti", "guest": "Ta", "share": 0.1, "nitrogen": 0.1}, "what": "one periodic stack of amorphous Ti₀.₉Ta₀.₁O₁.₇₆N₀.₂ and 4H-SiC(0001), with two interfaces", "formula": "Ta3Ti30C120H24N7O69Si120", "method": "Quenched from the melt with the learned potential PET-MAD, and partly relaxed in r²SCAN with the channel's inner planes held. The barriers use this stack's line-up, HSE06 edges for the channel, and dielectric-dependent PBE0 edges for the vibrating glass. The channel is two mirrored halves, whose backs are capped with hydrogen and face each other across a gap.", "check_against_measurements": {"summary": "Barriers for holes were compared with 18 photoemission values from three groups, mostly of simple oxides on GaN. A change of insulator within one group's values was 0.63 eV off, against 1.03 eV for predicting no change, but among the metal oxides alone it was hardly better than predicting no change. Barriers for electrons failed the same check (1.6 eV off, no better than no change), and oxynitrides, the interface's own dipole and the other properties are unchecked.", "properties": {"barrier for holes": {"bar": "missed, with an error in a change of 0.63 eV, where 0.5 was allowed and predicting no change gives 1.03", "least_change_taken_as_resolved": "0.65 eV"}}, "failed": {"barrier for electrons": "an error in a change of 1.63 eV, against a bar of 0.50 and 1.60 for predicting no change"}}, "known_limit": "Against 12 measured cases on GaN and SiC, ten of this method's conduction edges were within about 0.8 eV, as often high as low. MgO's was about 3 eV too low, and that of an oxide of Al and Ti 1.5 eV too high. So a change in the barrier for electrons between insulators was no better than predicting none.", "caveats": ["By our own rule, a cell is partly crystallised if its cations' strongest Bragg peak is over half a perfect crystal's. Glassy ones have 0.15 to 0.4 of it, and some lie between.", "The hybrid's gaps of these glasses can miss those of real films by about 2 eV either way. Silica's is 9.9 eV against a measured 8.9 (Afanas'ev and Stesmans, 2000), and MgO's barriers on GaN are 2.3 eV for holes and 0.1 for electrons, against a measured 1.2 and 2.8 (Supardan and colleagues, 2019)."], "quench_ps": 13.8, "partly_crystallised": false, "strongest_bragg_peak_of_the_cations": 0.303, "barriers_ev": {"electrons": -0.291, "holes": 1.174}, "r2scan_gap_at_one_k_point_ev": 1.735, "largest_force_left_ev_angstrom": 0.157, "structure_from_learned_potential": {"lattice_angstrom": [[9.228, 5.328, 0.0], [-9.228, 5.328, 0.0], [0.0, 0.0, 43.116]], "sites_fractional": [["Si", 0.9961, 0.5062, 0.6357], ["Si", 0.1643, 0.8377, 0.6366], ["Si", 0.0001, 0.0099, 0.6372], ["Si", 0.1642, 0.3383, 0.6338], ["Si", 0.3304, 0.6695, 0.6346], ["Si", 0.3294, 0.1674, 0.6368], ["Si", 0.4937, 0.5003, 0.6374], ["Si", 0.6665, 0.8391, 0.6365], ["Si", 0.502, 0.0048, 0.6347], ["Si", 0.664, 0.3374, 0.635], ["Si", 0.8313, 0.6757, 0.6366], ["Si", 0.8326, 0.1752, 0.6365], ["C", 0.1639, 0.6712, 0.6214], ["C", 0.3324, 0.002, 0.6218], ["C", 0.1658, 0.171, 0.621], ["C", 0.3311, 0.5035, 0.6201], ["C", 0.4995, 0.8358, 0.6213], ["C", 0.496, 0.3345, 0.622], ["C", 0.663, 0.6699, 0.6225], ["C", 0.8324, 0.0062, 0.6219], ["C", 0.6667, 0.172, 0.6205], ["C", 0.8306, 0.5072, 0.6213], ["C", 0.9991, 0.8406, 0.6218], ["C", 0.9976, 0.3396, 0.6209], ["Si", 0.1659, 0.6673, 0.5774], ["Si", 0.333, 0.0003, 0.5776], ["Si", 0.1665, 0.167, 0.5774], ["Si", 0.3332, 0.5005, 0.577], ["Si", 0.5003, 0.8335, 0.5773], ["Si", 0.4989, 0.3333, 0.5778], ["Si", 0.666, 0.6672, 0.578], ["Si", 0.8333, 0.001, 0.5778], ["Si", 0.6669, 0.1676, 0.5771], ["Si", 0.8329, 0.5016, 0.5775], ["Si", 0.9998, 0.8347, 0.5778], ["Si", 0.9992, 0.3344, 0.5772], ["C", 0.1667, 0.5, 0.5627], ["C", 0.3333, 0.8333, 0.5627], ["C", 0.1667, 1.0, 0.5627], ["C", 0.3333, 0.3333, 0.5627], ["C", 0.5, 0.6667, 0.5627], ["C", 0.5, 0.1667, 0.5627], ["C", 0.6667, 0.5, 0.5627], ["C", 0.8333, 0.8333, 0.5627], ["C", 0.6667, 1.0, 0.5627], ["C", 0.8333, 0.3333, 0.5627], ["C", 0.0, 0.6667, 0.5627], ["C", 0.0, 0.1667, 0.5627], ["Si", 0.1667, 0.5, 0.5188], ["Si", 0.3333, 0.8333, 0.5188], ["Si", 0.1667, 1.0, 0.5188], ["Si", 0.3333, 0.3333, 0.5188], ["Si", 0.5, 0.6667, 0.5188], ["Si", 0.5, 0.1667, 0.5188], ["Si", 0.6667, 0.5, 0.5188], ["Si", 0.8333, 0.8333, 0.5188], ["Si", 0.6667, 1.0, 0.5188], ["Si", 0.8333, 0.3333, 0.5188], ["Si", 0.0, 0.6667, 0.5188], ["Si", 0.0, 0.1667, 0.5188], ["C", 0.1667, 0.6667, 0.5042], ["C", 0.3333, 0.0, 0.5042], ["C", 0.1667, 0.1667, 0.5042], ["C", 0.3333, 0.5, 0.5042], ["C", 0.5, 0.8333, 0.5042], ["C", 0.5, 0.3333, 0.5042], ["C", 0.6667, 0.6667, 0.5042], ["C", 0.8333, 0.0, 0.5042], ["C", 0.6667, 0.1667, 0.5042], ["C", 0.8333, 0.5, 0.5042], ["C", 0.0, 0.8333, 0.5042], ["C", 0.0, 0.3333, 0.5042], ["Si", 0.1667, 0.6667, 0.4604], ["Si", 0.3333, 0.0, 0.4604], ["Si", 0.1667, 0.1667, 0.4604], ["Si", 0.3333, 0.5, 0.4604], ["Si", 0.5, 0.8333, 0.4604], ["Si", 0.5, 0.3333, 0.4604], ["Si", 0.6667, 0.6667, 0.4604], ["Si", 0.8333, 0.0, 0.4604], ["Si", 0.6667, 0.1667, 0.4604], ["Si", 0.8333, 0.5, 0.4604], ["Si", 0.0, 0.8333, 0.4604], ["Si", 0.0, 0.3333, 0.4604], ["C", 1.0, 0.5, 0.4459], ["C", 0.1667, 0.8333, 0.4459], ["C", 0.0, 0.0, 0.4459], ["C", 0.1667, 0.3333, 0.4459], ["C", 0.3333, 0.6667, 0.4459], ["C", 0.3333, 0.1667, 0.4459], ["C", 0.5, 0.5, 0.4459], ["C", 0.6667, 0.8333, 0.4459], ["C", 0.5, 1.0, 0.4459], ["C", 0.6667, 0.3333, 0.4459], ["C", 0.8333, 0.6667, 0.4459], ["C", 0.8333, 0.1667, 0.4459], ["Si", 1.0, 0.5, 0.402], ["Si", 0.1667, 0.8333, 0.402], ["Si", 0.0, 0.0, 0.402], ["Si", 0.1667, 0.3333, 0.402], ["Si", 0.3333, 0.6667, 0.402], ["Si", 0.3333, 0.1667, 0.402], ["Si", 0.5, 0.5, 0.402], ["Si", 0.6667, 0.8333, 0.402], ["Si", 0.5, 1.0, 0.402], ["Si", 0.6667, 0.3333, 0.402], ["Si", 0.8333, 0.6667, 0.402], ["Si", 0.8333, 0.1667, 0.402], ["C", 0.1667, 0.6667, 0.3874], ["C", 0.3333, 0.0, 0.3874], ["C", 0.1667, 0.1667, 0.3874], ["C", 0.3333, 0.5, 0.3874], ["C", 0.5, 0.8333, 0.3874], ["C", 0.5, 0.3333, 0.3874], ["C", 0.6667, 0.6667, 0.3874], ["C", 0.8333, 0.0, 0.3874], ["C", 0.6667, 0.1667, 0.3874], ["C", 0.8333, 0.5, 0.3874], ["C", 0.0, 0.8333, 0.3874], ["C", 0.0, 0.3333, 0.3874], ["H", 0.1667, 0.6667, 0.3626], ["H", 0.3333, 0.0, 0.3626], ["H", 0.1667, 0.1667, 0.3626], ["H", 0.3333, 0.5, 0.3626], ["H", 0.5, 0.8333, 0.3626], ["H", 0.5, 0.3333, 0.3626], ["H", 0.6667, 0.6667, 0.3626], ["H", 0.8333, 0.0, 0.3626], ["H", 0.6667, 0.1667, 0.3626], ["H", 0.8333, 0.5, 0.3626], ["H", 0.0, 0.8333, 0.3626], ["H", 0.0, 0.3333, 0.3626], ["Si", 0.0008, 0.501, 0.0077], ["Si", 0.1669, 0.839, 0.9997], ["Si", 0.0009, 0.0028, 0.0003], ["Si", 0.1699, 0.3331, 0.9999], ["Si", 0.3403, 0.6698, 0.9981], ["Si", 0.3371, 0.1664, 0.0003], ["Si", 0.5031, 0.5004, 0.9998], ["Si", 0.6676, 0.8351, 0.9996], ["Si", 0.4963, 0.9976, 0.9983], ["Si", 0.6707, 0.3358, 0.9949], ["Si", 0.8337, 0.6723, 0.9997], ["Si", 0.8318, 0.1634, 0.0008], ["C", 0.1696, 0.6693, 0.0128], ["C", 0.334, 0.999, 0.0153], ["C", 0.1696, 0.1678, 0.0147], ["C", 0.3348, 0.5013, 0.0136], ["C", 0.5015, 0.8356, 0.0142], ["C", 0.505, 0.3339, 0.0136], ["C", 0.6668, 0.6684, 0.0151], ["C", 0.8336, 0.9999, 0.0157], ["C", 0.6651, 0.1675, 0.0123], ["C", 0.8335, 0.5019, 0.0136], ["C", 0.0008, 0.8353, 0.0146], ["C", 0.0011, 0.3336, 0.0148], ["Si", 0.1681, 0.668, 0.0586], ["Si", 0.3337, 0.0001, 0.0585], ["Si", 0.1675, 0.1668, 0.0583], ["Si", 0.3343, 0.5004, 0.0578], ["Si", 0.5007, 0.8339, 0.0579], ["Si", 0.5013, 0.3332, 0.0576], ["Si", 0.6666, 0.6674, 0.0583], ["Si", 0.8328, 0.9993, 0.0587], ["Si", 0.6651, 0.1665, 0.0572], ["Si", 0.8319, 0.4998, 0.0586], ["Si", 0.0001, 0.8342, 0.0583], ["Si", 0.0002, 0.3327, 0.0592], ["C", 0.1667, 0.5, 0.0729], ["C", 0.3333, 0.8333, 0.0729], ["C", 0.1667, 1.0, 0.0729], ["C", 0.3333, 0.3333, 0.0729], ["C", 0.5, 0.6667, 0.0729], ["C", 0.5, 0.1667, 0.0729], ["C", 0.6667, 0.5, 0.0729], ["C", 0.8333, 0.8333, 0.0729], ["C", 0.6667, 1.0, 0.0729], ["C", 0.8333, 0.3333, 0.0729], ["C", 0.0, 0.6667, 0.0729], ["C", 0.0, 0.1667, 0.0729], ["Si", 0.1667, 0.5, 0.1168], ["Si", 0.3333, 0.8333, 0.1168], ["Si", 0.1667, 1.0, 0.1168], ["Si", 0.3333, 0.3333, 0.1168], ["Si", 0.5, 0.6667, 0.1168], ["Si", 0.5, 0.1667, 0.1168], ["Si", 0.6667, 0.5, 0.1168], ["Si", 0.8333, 0.8333, 0.1168], ["Si", 0.6667, 1.0, 0.1168], ["Si", 0.8333, 0.3333, 0.1168], ["Si", 0.0, 0.6667, 0.1168], ["Si", 0.0, 0.1667, 0.1168], ["C", 0.1667, 0.6667, 0.1314], ["C", 0.3333, 0.0, 0.1314], ["C", 0.1667, 0.1667, 0.1314], ["C", 0.3333, 0.5, 0.1314], ["C", 0.5, 0.8333, 0.1314], ["C", 0.5, 0.3333, 0.1314], ["C", 0.6667, 0.6667, 0.1314], ["C", 0.8333, 0.0, 0.1314], ["C", 0.6667, 0.1667, 0.1314], ["C", 0.8333, 0.5, 0.1314], ["C", 0.0, 0.8333, 0.1314], ["C", 0.0, 0.3333, 0.1314], ["Si", 0.1667, 0.6667, 0.1752], ["Si", 0.3333, 0.0, 0.1752], ["Si", 0.1667, 0.1667, 0.1752], ["Si", 0.3333, 0.5, 0.1752], ["Si", 0.5, 0.8333, 0.1752], ["Si", 0.5, 0.3333, 0.1752], ["Si", 0.6667, 0.6667, 0.1752], ["Si", 0.8333, 0.0, 0.1752], ["Si", 0.6667, 0.1667, 0.1752], ["Si", 0.8333, 0.5, 0.1752], ["Si", 0.0, 0.8333, 0.1752], ["Si", 0.0, 0.3333, 0.1752], ["C", 1.0, 0.5, 0.1897], ["C", 0.1667, 0.8333, 0.1897], ["C", 0.0, 0.0, 0.1897], ["C", 0.1667, 0.3333, 0.1897], ["C", 0.3333, 0.6667, 0.1897], ["C", 0.3333, 0.1667, 0.1897], ["C", 0.5, 0.5, 0.1897], ["C", 0.6667, 0.8333, 0.1897], ["C", 0.5, 1.0, 0.1897], ["C", 0.6667, 0.3333, 0.1897], ["C", 0.8333, 0.6667, 0.1897], ["C", 0.8333, 0.1667, 0.1897], ["Si", 1.0, 0.5, 0.2336], ["Si", 0.1667, 0.8333, 0.2336], ["Si", 0.0, 0.0, 0.2336], ["Si", 0.1667, 0.3333, 0.2336], ["Si", 0.3333, 0.6667, 0.2336], ["Si", 0.3333, 0.1667, 0.2336], ["Si", 0.5, 0.5, 0.2336], ["Si", 0.6667, 0.8333, 0.2336], ["Si", 0.5, 1.0, 0.2336], ["Si", 0.6667, 0.3333, 0.2336], ["Si", 0.8333, 0.6667, 0.2336], ["Si", 0.8333, 0.1667, 0.2336], ["C", 0.1667, 0.6667, 0.2482], ["C", 0.3333, 0.0, 0.2482], ["C", 0.1667, 0.1667, 0.2482], ["C", 0.3333, 0.5, 0.2482], ["C", 0.5, 0.8333, 0.2482], ["C", 0.5, 0.3333, 0.2482], ["C", 0.6667, 0.6667, 0.2482], ["C", 0.8333, 0.0, 0.2482], ["C", 0.6667, 0.1667, 0.2482], ["C", 0.8333, 0.5, 0.2482], ["C", 0.0, 0.8333, 0.2482], ["C", 0.0, 0.3333, 0.2482], ["H", 0.1667, 0.6667, 0.273], ["H", 0.3333, 0.0, 0.273], ["H", 0.1667, 0.1667, 0.273], ["H", 0.3333, 0.5, 0.273], ["H", 0.5, 0.8333, 0.273], ["H", 0.5, 0.3333, 0.273], ["H", 0.6667, 0.6667, 0.273], ["H", 0.8333, 0.0, 0.273], ["H", 0.6667, 0.1667, 0.273], ["H", 0.8333, 0.5, 0.273], ["H", 0.0, 0.8333, 0.273], ["H", 0.0, 0.3333, 0.273], ["O", 0.4409, 0.6189, 0.7336], ["N", 0.033, 0.6817, 0.8504], ["Ti", 0.803, 0.1902, 0.7618], ["Ti", 0.8028, 0.338, 0.7004], ["O", 0.4327, 0.1369, 0.7939], ["Ti", 0.5198, 0.5808, 0.8801], ["O", 0.5145, 0.4971, 0.9625], ["O", 0.6282, 0.1781, 0.9003], ["O", 0.3239, 0.4495, 0.7837], ["O", 0.4653, 0.4064, 0.8995], ["O", 0.942, 0.3253, 0.7293], ["Ti", 0.1883, 0.0253, 0.7053], ["O", 0.5779, 0.0714, 0.8401], ["O", 0.6746, 0.339, 0.6728], ["O", 0.589, 0.4656, 0.7607], ["O", 0.3528, 0.8575, 0.7855], ["O", 0.1332, 0.6522, 0.7294], ["O", 0.5059, 0.9012, 0.7292], ["O", 0.2786, 0.0851, 0.9046], ["Ti", 0.1799, 0.2807, 0.7635], ["O", 0.4255, 0.6651, 0.8992], ["O", 0.8543, 0.9823, 0.8022], ["O", 0.1464, 0.1122, 0.8495], ["O", 0.9815, 0.5142, 0.674], ["O", 0.7166, 0.7458, 0.7357], ["Ti", 0.0144, 0.6734, 0.7035], ["O", 0.3916, 0.5045, 0.8472], ["Ti", 0.4484, 0.9971, 0.7554], ["Ti", 0.7457, 0.8076, 0.8239], ["Ti", 0.5686, 0.6274, 0.7627], ["O", 0.6312, 0.0428, 0.782], ["O", 0.1754, 0.1616, 0.7946], ["N", 0.0025, 0.0279, 0.6775], ["Ti", 0.2732, 0.5142, 0.8185], ["O", 0.6777, 0.684, 0.9128], ["O", 0.7409, 0.678, 0.7941], ["O", 0.6703, 0.8409, 0.9616], ["Ti", 0.2495, 0.0535, 0.8188], ["Ti", 0.0069, 0.1418, 0.8186], ["O", 0.3542, 0.6847, 0.9609], ["O", 0.0055, 0.8396, 0.7209], ["O", 0.1065, 0.3549, 0.8329], ["Ti", 0.3058, 0.2374, 0.8838], ["O", 0.7905, 0.5133, 0.9005], ["Ti", 0.0151, 0.2045, 0.7022], ["Ti", 0.7756, 0.3358, 0.9144], ["O", 0.3091, 0.1443, 0.6744], ["N", 0.4699, 0.4923, 0.6762], ["Ti", 0.2131, 0.7178, 0.8728], ["O", 0.8376, 0.3119, 0.8665], ["Ti", 0.5185, 0.8882, 0.8124], ["Ti", 0.4602, 0.805, 0.9264], ["O", 0.6159, 0.9416, 0.9038], ["O", 0.4129, 0.2219, 0.8488], ["Ti", 0.9967, 0.188, 0.9385], ["Ti", 0.0134, 0.5098, 0.7573], ["Ti", 0.6965, 0.07, 0.8728], ["O", 0.1886, 0.3813, 0.7266], ["Ti", 0.6462, 0.0048, 0.7012], ["N", 0.8979, 0.1115, 0.8584], ["Ti", 0.876, 0.6865, 0.8729], ["O", 0.814, 0.3498, 0.7767], ["O", 0.3083, 0.7099, 0.8348], ["O", 0.9465, 0.315, 0.9174], ["O", 0.833, 0.03, 0.7231], ["O", 0.3219, 0.6612, 0.6727], ["O", 0.961, 0.834, 0.9022], ["O", 0.5234, 0.005, 0.6721], ["N", 0.6984, 0.3656, 0.9553], ["O", 0.9116, 0.8644, 0.8482], ["O", 0.8379, 0.7017, 0.675], ["Ta", 0.8432, 0.8553, 0.7044], ["O", 0.3412, 0.1486, 0.9629], ["O", 0.3187, 0.0185, 0.732], ["O", 0.6303, 0.8749, 0.8455], ["O", 0.9979, 0.2395, 0.7784], ["O", 0.8823, 0.0169, 0.9144], ["O", 0.1524, 0.3166, 0.9626], ["O", 0.8612, 0.5162, 0.7255], ["O", 0.6871, 0.6409, 0.8549], ["O", 0.5437, 0.7447, 0.7953], ["O", 0.6818, 0.8562, 0.6756], ["O", 0.2646, 0.9156, 0.841], ["O", 0.1526, 0.8341, 0.6749], ["Ti", 0.5546, 0.2256, 0.8264], ["Ti", 0.7492, 0.5119, 0.7843], ["N", 0.8211, 0.68, 0.9606], ["O", 0.3137, 0.84, 0.9086], ["O", 0.1377, 0.5351, 0.8821], ["O", 0.8461, 0.1639, 0.9637], ["Ti", 0.0089, 0.3304, 0.8737], ["Ta", 0.1419, 0.7434, 0.8096], ["Ta", 0.3392, 0.5231, 0.6978], ["O", 0.1484, 0.5682, 0.7896], ["O", 0.9603, 0.6274, 0.7821], ["O", 0.6861, 0.4155, 0.8201], ["O", 0.1262, 0.9004, 0.7937], ["N", 0.8393, 0.194, 0.6766], ["Ti", 0.667, 0.5196, 0.9379], ["O", 0.1725, 0.8555, 0.9618], ["O", 0.9899, 0.0061, 0.9627], ["O", 0.473, 0.9838, 0.9598], ["Ti", 0.8188, 0.8306, 0.9365], ["Ti", 0.9889, 0.0164, 0.8797], ["Ti", 0.3174, 0.995, 0.9384], ["O", 0.1286, 0.2313, 0.8977], ["O", 0.6686, 0.1728, 0.7273], ["O", 0.1571, 0.3427, 0.6721], ["O", 0.1356, 0.1369, 0.7299]]}, "structure_after_r2scan": {"lattice_angstrom": [[9.228, 5.328, 0.0], [-9.228, 5.328, 0.0], [0.0, 0.0, 43.116]], "sites_fractional": [["Si", 0.997, 0.5031, 0.6356], ["Si", 0.1661, 0.8348, 0.6365], ["Si", 0.002, 0.0065, 0.6369], ["Si", 0.1653, 0.3358, 0.6339], ["Si", 0.3315, 0.6664, 0.635], ["Si", 0.3313, 0.1646, 0.6367], ["Si", 0.4954, 0.4984, 0.6373], ["Si", 0.6685, 0.8366, 0.6361], ["Si", 0.5034, 0.0019, 0.6349], ["Si", 0.6659, 0.3345, 0.6356], ["Si", 0.8326, 0.6724, 0.6361], ["Si", 0.8338, 0.1715, 0.6361], ["C", 0.1651, 0.6684, 0.6216], ["C", 0.3339, 0.9996, 0.6219], ["C", 0.1678, 0.1693, 0.6212], ["C", 0.3321, 0.5011, 0.6202], ["C", 0.5004, 0.8332, 0.6215], ["C", 0.4981, 0.3326, 0.6224], ["C", 0.6645, 0.6677, 0.6223], ["C", 0.8339, 0.0035, 0.6216], ["C", 0.6674, 0.1695, 0.6206], ["C", 0.8315, 0.5042, 0.6215], ["C", 0.0008, 0.8376, 0.6218], ["C", 0.9989, 0.3372, 0.6209], ["Si", 0.1661, 0.6668, 0.5775], ["Si", 0.3333, 0.9998, 0.5776], ["Si", 0.1669, 0.1668, 0.5774], ["Si", 0.3332, 0.5, 0.577], ["Si", 0.5003, 0.833, 0.5774], ["Si", 0.4993, 0.3329, 0.5779], ["Si", 0.666, 0.6667, 0.5778], ["Si", 0.8335, 0.0006, 0.5776], ["Si", 0.6669, 0.1671, 0.5772], ["Si", 0.8329, 0.5009, 0.5775], ["Si", 0.0001, 0.8343, 0.5777], ["Si", 0.9994, 0.334, 0.5772], ["C", 0.1667, 0.5, 0.5627], ["C", 0.3333, 0.8333, 0.5627], ["C", 0.1667, 1.0, 0.5627], ["C", 0.3333, 0.3333, 0.5627], ["C", 0.5, 0.6667, 0.5627], ["C", 0.5, 0.1667, 0.5627], ["C", 0.6667, 0.5, 0.5627], ["C", 0.8333, 0.8333, 0.5627], ["C", 0.6667, 1.0, 0.5627], ["C", 0.8333, 0.3333, 0.5627], ["C", 0.0, 0.6667, 0.5627], ["C", 0.0, 0.1667, 0.5627], ["Si", 0.1667, 0.5, 0.5188], ["Si", 0.3333, 0.8333, 0.5188], ["Si", 0.1667, 1.0, 0.5188], ["Si", 0.3333, 0.3333, 0.5188], ["Si", 0.5, 0.6667, 0.5188], ["Si", 0.5, 0.1667, 0.5188], ["Si", 0.6667, 0.5, 0.5188], ["Si", 0.8333, 0.8333, 0.5188], ["Si", 0.6667, 1.0, 0.5188], ["Si", 0.8333, 0.3333, 0.5188], ["Si", 0.0, 0.6667, 0.5188], ["Si", 0.0, 0.1667, 0.5188], ["C", 0.1667, 0.6667, 0.5042], ["C", 0.3333, 0.0, 0.5042], ["C", 0.1667, 0.1667, 0.5042], ["C", 0.3333, 0.5, 0.5042], ["C", 0.5, 0.8333, 0.5042], ["C", 0.5, 0.3333, 0.5042], ["C", 0.6667, 0.6667, 0.5042], ["C", 0.8333, 0.0, 0.5042], ["C", 0.6667, 0.1667, 0.5042], ["C", 0.8333, 0.5, 0.5042], ["C", 0.0, 0.8333, 0.5042], ["C", 0.0, 0.3333, 0.5042], ["Si", 0.1667, 0.6667, 0.4604], ["Si", 0.3333, 0.0, 0.4604], ["Si", 0.1667, 0.1667, 0.4604], ["Si", 0.3333, 0.5, 0.4604], ["Si", 0.5, 0.8333, 0.4604], ["Si", 0.5, 0.3333, 0.4604], ["Si", 0.6667, 0.6667, 0.4604], ["Si", 0.8333, 0.0, 0.4604], ["Si", 0.6667, 0.1667, 0.4604], ["Si", 0.8333, 0.5, 0.4604], ["Si", 0.0, 0.8333, 0.4604], ["Si", 0.0, 0.3333, 0.4604], ["C", 1.0, 0.5, 0.4459], ["C", 0.1667, 0.8333, 0.4459], ["C", 0.0, 0.0, 0.4459], ["C", 0.1667, 0.3333, 0.4459], ["C", 0.3333, 0.6667, 0.4459], ["C", 0.3333, 0.1667, 0.4459], ["C", 0.5, 0.5, 0.4459], ["C", 0.6667, 0.8333, 0.4459], ["C", 0.5, 1.0, 0.4459], ["C", 0.6667, 0.3333, 0.4459], ["C", 0.8333, 0.6667, 0.4459], ["C", 0.8333, 0.1667, 0.4459], ["Si", 1.0, 0.5, 0.402], ["Si", 0.1667, 0.8333, 0.402], ["Si", 0.0, 0.0, 0.402], ["Si", 0.1667, 0.3333, 0.402], ["Si", 0.3333, 0.6667, 0.402], ["Si", 0.3333, 0.1667, 0.402], ["Si", 0.5, 0.5, 0.402], ["Si", 0.6667, 0.8333, 0.402], ["Si", 0.5, 1.0, 0.402], ["Si", 0.6667, 0.3333, 0.402], ["Si", 0.8333, 0.6667, 0.402], ["Si", 0.8333, 0.1667, 0.402], ["C", 0.1667, 0.6667, 0.3874], ["C", 0.3333, 0.0, 0.3874], ["C", 0.1667, 0.1667, 0.3874], ["C", 0.3333, 0.5, 0.3874], ["C", 0.5, 0.8333, 0.3874], ["C", 0.5, 0.3333, 0.3874], ["C", 0.6667, 0.6667, 0.3874], ["C", 0.8333, 0.0, 0.3874], ["C", 0.6667, 0.1667, 0.3874], ["C", 0.8333, 0.5, 0.3874], ["C", 0.0, 0.8333, 0.3874], ["C", 0.0, 0.3333, 0.3874], ["H", 0.1667, 0.6667, 0.3626], ["H", 0.3333, 0.0, 0.3626], ["H", 0.1667, 0.1667, 0.3626], ["H", 0.3333, 0.5, 0.3626], ["H", 0.5, 0.8333, 0.3626], ["H", 0.5, 0.3333, 0.3626], ["H", 0.6667, 0.6667, 0.3626], ["H", 0.8333, 0.0, 0.3626], ["H", 0.6667, 0.1667, 0.3626], ["H", 0.8333, 0.5, 0.3626], ["H", 0.0, 0.8333, 0.3626], ["H", 0.0, 0.3333, 0.3626], ["Si", 0.0001, 0.4985, 0.0076], ["Si", 0.1655, 0.8335, 0.0002], ["Si", 0.999, 0.9997, 0.9996], ["Si", 0.1678, 0.3296, 0.9992], ["Si", 0.3379, 0.6642, 0.9989], ["Si", 0.3343, 0.1606, 0.9997], ["Si", 0.503, 0.496, 0.999], ["Si", 0.6665, 0.8301, 0.9988], ["Si", 0.4966, 0.9936, 0.9992], ["Si", 0.6674, 0.3298, 0.9972], ["Si", 0.8329, 0.6674, 0.9999], ["Si", 0.8318, 0.1645, 0.9982], ["C", 0.1688, 0.6659, 0.0136], ["C", 0.3332, 0.9956, 0.0154], ["C", 0.168, 0.1643, 0.014], ["C", 0.3342, 0.4963, 0.0133], ["C", 0.5011, 0.8311, 0.0142], ["C", 0.5012, 0.329, 0.0138], ["C", 0.6659, 0.6647, 0.0149], ["C", 0.8323, 0.9995, 0.014], ["C", 0.6653, 0.1632, 0.0127], ["C", 0.8326, 0.4985, 0.0143], ["C", 0.9998, 0.8331, 0.0144], ["C", 0.0001, 0.3309, 0.0143], ["Si", 0.1677, 0.6672, 0.0588], ["Si", 0.3334, 0.9996, 0.0585], ["Si", 0.1674, 0.1662, 0.0579], ["Si", 0.3342, 0.4992, 0.0576], ["Si", 0.5008, 0.8331, 0.0579], ["Si", 0.5001, 0.332, 0.0576], ["Si", 0.6663, 0.6667, 0.0581], ["Si", 0.8323, 0.9996, 0.0578], ["Si", 0.6656, 0.1654, 0.0574], ["Si", 0.8322, 0.4996, 0.0588], ["Si", 0.9998, 0.834, 0.0582], ["Si", 0.9998, 0.3322, 0.0589], ["C", 0.1667, 0.5, 0.0729], ["C", 0.3333, 0.8333, 0.0729], ["C", 0.1667, 1.0, 0.0729], ["C", 0.3333, 0.3333, 0.0729], ["C", 0.5, 0.6667, 0.0729], ["C", 0.5, 0.1667, 0.0729], ["C", 0.6667, 0.5, 0.0729], ["C", 0.8333, 0.8333, 0.0729], ["C", 0.6667, 1.0, 0.0729], ["C", 0.8333, 0.3333, 0.0729], ["C", 0.0, 0.6667, 0.0729], ["C", 0.0, 0.1667, 0.0729], ["Si", 0.1667, 0.5, 0.1168], ["Si", 0.3333, 0.8333, 0.1168], ["Si", 0.1667, 1.0, 0.1168], ["Si", 0.3333, 0.3333, 0.1168], ["Si", 0.5, 0.6667, 0.1168], ["Si", 0.5, 0.1667, 0.1168], ["Si", 0.6667, 0.5, 0.1168], ["Si", 0.8333, 0.8333, 0.1168], ["Si", 0.6667, 1.0, 0.1168], ["Si", 0.8333, 0.3333, 0.1168], ["Si", 0.0, 0.6667, 0.1168], ["Si", 0.0, 0.1667, 0.1168], ["C", 0.1667, 0.6667, 0.1314], ["C", 0.3333, 0.0, 0.1314], ["C", 0.1667, 0.1667, 0.1314], ["C", 0.3333, 0.5, 0.1314], ["C", 0.5, 0.8333, 0.1314], ["C", 0.5, 0.3333, 0.1314], ["C", 0.6667, 0.6667, 0.1314], ["C", 0.8333, 0.0, 0.1314], ["C", 0.6667, 0.1667, 0.1314], ["C", 0.8333, 0.5, 0.1314], ["C", 0.0, 0.8333, 0.1314], ["C", 0.0, 0.3333, 0.1314], ["Si", 0.1667, 0.6667, 0.1752], ["Si", 0.3333, 0.0, 0.1752], ["Si", 0.1667, 0.1667, 0.1752], ["Si", 0.3333, 0.5, 0.1752], ["Si", 0.5, 0.8333, 0.1752], ["Si", 0.5, 0.3333, 0.1752], ["Si", 0.6667, 0.6667, 0.1752], ["Si", 0.8333, 0.0, 0.1752], ["Si", 0.6667, 0.1667, 0.1752], ["Si", 0.8333, 0.5, 0.1752], ["Si", 0.0, 0.8333, 0.1752], ["Si", 0.0, 0.3333, 0.1752], ["C", 1.0, 0.5, 0.1897], ["C", 0.1667, 0.8333, 0.1897], ["C", 0.0, 0.0, 0.1897], ["C", 0.1667, 0.3333, 0.1897], ["C", 0.3333, 0.6667, 0.1897], ["C", 0.3333, 0.1667, 0.1897], ["C", 0.5, 0.5, 0.1897], ["C", 0.6667, 0.8333, 0.1897], ["C", 0.5, 1.0, 0.1897], ["C", 0.6667, 0.3333, 0.1897], ["C", 0.8333, 0.6667, 0.1897], ["C", 0.8333, 0.1667, 0.1897], ["Si", 1.0, 0.5, 0.2336], ["Si", 0.1667, 0.8333, 0.2336], ["Si", 0.0, 0.0, 0.2336], ["Si", 0.1667, 0.3333, 0.2336], ["Si", 0.3333, 0.6667, 0.2336], ["Si", 0.3333, 0.1667, 0.2336], ["Si", 0.5, 0.5, 0.2336], ["Si", 0.6667, 0.8333, 0.2336], ["Si", 0.5, 1.0, 0.2336], ["Si", 0.6667, 0.3333, 0.2336], ["Si", 0.8333, 0.6667, 0.2336], ["Si", 0.8333, 0.1667, 0.2336], ["C", 0.1667, 0.6667, 0.2482], ["C", 0.3333, 0.0, 0.2482], ["C", 0.1667, 0.1667, 0.2482], ["C", 0.3333, 0.5, 0.2482], ["C", 0.5, 0.8333, 0.2482], ["C", 0.5, 0.3333, 0.2482], ["C", 0.6667, 0.6667, 0.2482], ["C", 0.8333, 0.0, 0.2482], ["C", 0.6667, 0.1667, 0.2482], ["C", 0.8333, 0.5, 0.2482], ["C", 0.0, 0.8333, 0.2482], ["C", 0.0, 0.3333, 0.2482], ["H", 0.1667, 0.6667, 0.273], ["H", 0.3333, 0.0, 0.273], ["H", 0.1667, 0.1667, 0.273], ["H", 0.3333, 0.5, 0.273], ["H", 0.5, 0.8333, 0.273], ["H", 0.5, 0.3333, 0.273], ["H", 0.6667, 0.6667, 0.273], ["H", 0.8333, 0.0, 0.273], ["H", 0.6667, 0.1667, 0.273], ["H", 0.8333, 0.5, 0.273], ["H", 0.0, 0.8333, 0.273], ["H", 0.0, 0.3333, 0.273], ["O", 0.446, 0.6125, 0.7338], ["N", 0.0399, 0.6658, 0.8509], ["Ti", 0.8208, 0.1715, 0.7606], ["Ti", 0.8072, 0.3238, 0.7], ["O", 0.4677, 0.1192, 0.7962], ["Ti", 0.5314, 0.5576, 0.8787], ["O", 0.5201, 0.4893, 0.9618], ["O", 0.6622, 0.1676, 0.8998], ["O", 0.3384, 0.4323, 0.7834], ["O", 0.4812, 0.387, 0.899], ["O", 0.9562, 0.3155, 0.7281], ["Ti", 0.2007, 0.0097, 0.7045], ["O", 0.5804, 0.0306, 0.8418], ["O", 0.6797, 0.3328, 0.6735], ["O", 0.5994, 0.4557, 0.7557], ["O", 0.3751, 0.8412, 0.7855], ["O", 0.1434, 0.6369, 0.7279], ["O", 0.5201, 0.8949, 0.7294], ["O", 0.3266, 0.0662, 0.9027], ["Ti", 0.1964, 0.2589, 0.7632], ["O", 0.4271, 0.6288, 0.9], ["O", 0.8769, 0.956, 0.8033], ["O", 0.1671, 0.0943, 0.8512], ["O", 0.9823, 0.5067, 0.6741], ["O", 0.7232, 0.7445, 0.7351], ["Ti", 0.0191, 0.66, 0.7044], ["O", 0.4043, 0.4851, 0.8465], ["Ti", 0.4642, 0.9893, 0.756], ["Ti", 0.7569, 0.7782, 0.8233], ["Ti", 0.5774, 0.6145, 0.7611], ["O", 0.6558, 0.0242, 0.7825], ["O", 0.2008, 0.1471, 0.7957], ["N", 0.0065, 0.0197, 0.6773], ["Ti", 0.2858, 0.4968, 0.8176], ["O", 0.6925, 0.6686, 0.9106], ["O", 0.7581, 0.66, 0.791], ["O", 0.6689, 0.8268, 0.9606], ["Ti", 0.2846, 0.0464, 0.8191], ["Ti", 0.0258, 0.1178, 0.8187], ["O", 0.3471, 0.669, 0.9618], ["O", 0.0108, 0.827, 0.7209], ["O", 0.1146, 0.3343, 0.8296], ["Ti", 0.3258, 0.21, 0.8842], ["O", 0.8062, 0.4854, 0.9048], ["Ti", 0.0277, 0.1957, 0.7029], ["Ti", 0.7853, 0.3086, 0.9225], ["O", 0.3147, 0.1385, 0.6745], ["N", 0.4727, 0.4904, 0.6763], ["Ti", 0.2189, 0.6934, 0.8722], ["O", 0.8136, 0.2869, 0.8495], ["Ti", 0.5386, 0.8743, 0.812], ["Ti", 0.4516, 0.768, 0.926], ["O", 0.6033, 0.9081, 0.9034], ["O", 0.4429, 0.2056, 0.8492], ["Ti", 0.0065, 0.1783, 0.935], ["Ti", 0.0297, 0.4958, 0.7574], ["Ti", 0.7038, 0.0324, 0.8736], ["O", 0.2009, 0.3654, 0.7275], ["Ti", 0.6534, 0.9976, 0.7], ["N", 0.9164, 0.1051, 0.8576], ["Ti", 0.8901, 0.6714, 0.874], ["O", 0.8405, 0.3346, 0.7764], ["O", 0.3188, 0.6904, 0.8346], ["O", 0.9502, 0.2876, 0.9085], ["O", 0.8449, 0.0274, 0.7229], ["O", 0.3229, 0.6545, 0.6731], ["O", 0.9767, 0.8272, 0.9046], ["O", 0.5267, 0.0004, 0.6724], ["N", 0.6906, 0.3487, 0.9577], ["O", 0.92, 0.845, 0.8508], ["O", 0.8387, 0.6946, 0.6747], ["Ta", 0.8522, 0.8477, 0.7036], ["O", 0.3336, 0.134, 0.9623], ["O", 0.3322, 0.0068, 0.732], ["O", 0.65, 0.8486, 0.8459], ["O", 0.0117, 0.2085, 0.7769], ["O", 0.8734, 0.9992, 0.9117], ["O", 0.1452, 0.31, 0.9618], ["O", 0.869, 0.5065, 0.728], ["O", 0.7031, 0.6112, 0.8537], ["O", 0.5619, 0.7234, 0.7965], ["O", 0.6868, 0.8528, 0.6753], ["O", 0.2759, 0.896, 0.8412], ["O", 0.1576, 0.8302, 0.6751], ["Ti", 0.599, 0.2185, 0.8296], ["Ti", 0.7618, 0.497, 0.7783], ["N", 0.8231, 0.6688, 0.9605], ["O", 0.3073, 0.8027, 0.9096], ["O", 0.1363, 0.5068, 0.8777], ["O", 0.8475, 0.1812, 0.9603], ["Ti", 0.9819, 0.3168, 0.863], ["Ta", 0.1615, 0.7326, 0.8088], ["Ta", 0.3421, 0.5172, 0.6982], ["O", 0.1686, 0.5565, 0.7884], ["O", 0.9796, 0.6139, 0.7827], ["O", 0.6852, 0.3972, 0.8129], ["O", 0.161, 0.8934, 0.7919], ["N", 0.8408, 0.1857, 0.6765], ["Ti", 0.6734, 0.503, 0.9378], ["O", 0.1698, 0.8392, 0.9623], ["O", 0.9852, 0.0012, 0.9617], ["O", 0.477, 0.9783, 0.9607], ["Ti", 0.8207, 0.8169, 0.9359], ["Ti", 0.0022, 0.9982, 0.8815], ["Ti", 0.3222, 0.9784, 0.9402], ["O", 0.1454, 0.1768, 0.9046], ["O", 0.68, 0.1649, 0.7282], ["O", 0.1582, 0.338, 0.6723], ["O", 0.1439, 0.1203, 0.7291]]}, "definitions": "The barrier for holes is the channel's valence edge less the insulator's, and that for electrons is the insulator's conduction edge less the channel's. By our own rule, the glass's valence edge passes over one filled level for every 20 anions, which in oxides usually puts it 0.2 to 0.7 eV under the highest, and with nitrogen can put it further. Its conduction edge passes over up to as many empty levels that are spread over fewer than ten atoms.", "run_times": ["r²SCAN and HSE06 on the channel's crystal (8 atoms): 8 s on 16 vCPUs (Intel Xeon).", "melt, quench and vibrations of the glass with PET-MAD, 6 runs (106 atoms): 1,967 to 2,781 s each on 4 vCPUs (AMD EPYC).", "r²SCAN relaxation of the glass in the DFT code, 6 runs (106 atoms): 292 to 1,946 s each on 16 vCPUs (AMD EPYC, Intel Xeon).", "levels of the glass in the DFT code, once with HSE06 and twice with dielectric-dependent PBE0, 6 runs (106 atoms): 282 to 633 s each on 16 vCPUs (AMD EPYC, Intel Xeon).", "melt and quench of the insulator on the channel with PET-MAD, 10 runs (277 atoms): 1,419 to 4,903 s each on 16 vCPUs (AMD EPYC).", "r²SCAN relaxation of the stack in the DFT code, 10 runs (373 atoms): 224 to 1,053 s each on 16 vCPUs (AMD EPYC, Intel Xeon)."]}